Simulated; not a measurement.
{"case": "B in place of Si at the interface of TaSi₂(10-10) on Si(001)", "method": "The results below are calculated by density functional theory, and not measured. Each follows the name of its functional. The learned potential PET-MAD relaxed 275 starting structures. From its lowest and displacements of the best, r²SCAN in our DFT code (PAW, 500 eV, Gaussian smearing of 0.1 eV) relaxed 33 to 0.02 eV/Å on a shifted 3×2 k-mesh, and gave the listed sites' values on 6×4. The slab has a dipole correction. Its two ends are held, at the distance that PET-MAD's relaxation or else the clean cell gave, unless r²SCAN's stress across it was over 0.3 GPa and so reset that. HSE06, also in our DFT code, ran on the whole cell at r²SCAN's structures. Its value is its difference from r²SCAN on 3×2, added to r²SCAN's. Taking that on 2×1 instead moves the energies and shifts that are given by up to 0.04 eV. For 6 of HSE06's sites our DFT code warned that a state with a gap or unpaired electrons might lie lower, which wasn't pursued. Band edges are the bulk crystal's in the same functional, placed in the cell by the potential at its atoms. For the lower density, only each region's lowest site, and any undistorted rival of a distorted one, were relaxed again by r²SCAN in a wider cell, with spin where they had it and values on 3×3. The meshes leave a change of under about 0.03 eV between the densities unresolved. A site has spin only where a moment is given. Nothing has spin–orbit coupling.", "check_against_measurements": "This method failed its check against measurements: r²SCAN missed 14 segregation and partition energies at silicides and germanides by 0.46 eV (root mean square), against 0.28 eV for guessing zero, though nearly all of those rest on one study each and about half weren't at equilibrium. Its shifts at the lowest site missed 22 measured changes in the effective barrier, mostly at unknown densities of dopant, by 0.26 eV, against 0.29 eV for guessing no change, and had the right sign for only 11 of the 15 that were 0.1 eV or more. No measurement tested the segregation energy from the semiconductor's interior, which site is lowest, the barriers themselves, or any value in HSE06 or at the lower density.", "numerical_checks": "In 24 cases at contacts, r²SCAN single points in VASP came within 0.08 eV of our DFT code's for one segregation energy each and any shift, and a finer k-mesh moved those by up to 0.04 eV. A longer search found no lower site for that energy but for a form of Se in Si that only a dense sheet can take. A slab thinner by a fifth moved four dopants' energies at one contact by up to 0.07 eV from the semiconductor's interior and 0.13 eV from the metal's.", "limits": "This is one ordered interface at 0 K, with one dopant atom in each cell. It has no steps, dislocations, vacancies, clusters or second phases, which can dominate a real sample, and nothing tests whether so much of the dopant would dissolve.", "interface": "Calculated figures here are r²SCAN's, unless another method is named. TaSi₂ (CrSi₂ type, space group P6_222, with a = 4.78 and c = 6.56 Å before straining) is laid with its (10-10) face on Si(001), and its [0 0 0 1] direction along the semiconductor's [7 −1 0]. The semiconductor has r²SCAN's own lattice, and the contact is strained to fit it, by −2.0% along that direction and −3.4% across it, with a shear strain of 2.7%. That leaves it under a mean compression of 10.0 GPa, which a relaxed film lacks. That stress raises a dopant's energy inside the contact by about 0.31 eV for each 5 Å³ that it adds, and does the opposite for one that shrinks the crystal. This orientation was picked because it fits a small cell, and needn't be the one in which a real film grows. The Si ends in a plane of 6 Si. The next plane has 6 Si, and the one over it 3 Si. The bonds from the semiconductor to the contact, up to 1.2 times the sum of the covalent radii, are 12 Si–Si of 2.35 to 2.50 Å and 4 Si–Ta of 2.77 to 3.05 Å. The slab has 27 Å of the semiconductor under 17 Å of the contact. The contact's far face is held on the strained crystal's sites, and is bare. Hydrogen closes every bond of the semiconductor's far face. The learned potential PET-MAD searched over where each crystal ends and how the two lie, with single atoms of Ta and Si added or removed, and r²SCAN relaxed 10 of its lowest structures. The lowest of those was taken. Short anneals with that potential then found no lower arrangement of the same atoms. The search may have missed a lower structure, and kept only abrupt ones, so any mixing or further reaction of the two crystals is left out. The structure wasn't compared with a measured one.", "definitions": "The segregation energy is that of the cell with B on the lowest site found at the interface, less that with it on the lowest found in one side's interior, both in place of Si. It is negative where the dopant prefers the interface, which reaches from about 3.7 Å under the boundary to 4.0 Å over it. The boundary is the height at which Si, below, meets TaSi₂. The energies in sites count from that lowest site at the interface. Every cell is neutral and has one dopant, so in an interior too the dopants form a sheet. Its carriers can pass to the other side, 1 to 2 nm away, so that reference isn't a bulk crystal's at a set Fermi level. The shift is the doped cell's barrier for electrons less the clean cell's, from the electrostatic potential at the deep atoms of each side, so that it includes any band bending in the first 1 to 2 nm. The barrier for holes changes by as much the other way. A barrier lies between the Fermi level and a band edge of bulk Si, and is negative where the Fermi level is in that band. B was also tried in place of Ta or as an interstitial, with DFT only where the potential put that near the lowest. Sites that replace different atoms are compared at the chemical potentials that the crystals Si and TaSi₂ set.", "warnings": ["Some of these results are doubtful; see the notes after them."], "dopant_density_in_1e14_per_cm2": 1.12, "segregation_energy_eV": {"from the interior of Si": {"r2SCAN": -0.66, "HSE06": -0.82}, "from the interior of TaSi₂": {"r2SCAN": -0.71, "HSE06": -0.74}}, "electron_barrier_shift_eV": {"r2SCAN": 0.21, "HSE06": 0.26}, "lowest_site_at_the_interface": {"relaxed_in": "r2SCAN", "place": "the second atomic layer of Si", "sort": "in place of Si", "height_over_the_boundary_A": -2.2, "neighbours": "4 Si at 2.06 to 2.07 Å", "replaces_atom": 117}, "partition_energy_eV": {"inside TaSi₂ less inside Si": {"r2SCAN": 0.06, "HSE06": -0.08}}, "barriers_eV": {"r2SCAN": {"clean": {"for electrons": 0.43, "for holes": 0.35}, "doped": {"for electrons": 0.64, "for holes": 0.14}}, "HSE06": {"clean": {"for electrons": 0.58, "for holes": 0.57}, "doped": {"for electrons": 0.84, "for holes": 0.31}}}, "at_a_lower_density_in_r2SCAN": {"dopant_density_in_1e14_per_cm2": 0.56, "segregation_energy_eV": {"from the interior of Si": -0.62, "from the interior of TaSi₂": -0.81}, "electron_barrier_shift_eV": 0.11, "neighbours_at_the_interface": "4 Si at 2.04 to 2.06 Å"}, "over_all_sorts_of_site_in_r2SCAN": {"lowest_sort": {"at the interface": "as an interstitial", "inside Si": "in place of Si", "inside TaSi₂": "in place of Si"}, "segregation_energy_eV": {"from the interior of Si": -0.66, "from the interior of TaSi₂": -0.72}, "electron_barrier_shift_eV": -0.02}, "sites": [{"relaxed_in": "r2SCAN", "place": "the interior of Si", "sort": "in place of Si", "height_over_the_boundary_A": -14.3, "neighbours": "4 Si at 2.08 to 2.10 Å", "replaces_atom": 72, "counts_as_the_interface": false, "energy_eV": {"r2SCAN": 0.66, "HSE06": 0.82}, "raises_the_upper_ends_levels_against_the_lowers_by_eV": {"r2SCAN": -0.46}}, {"relaxed_in": "r2SCAN", "place": "the sixth atomic layer of Si", "sort": "in place of Si", "height_over_the_boundary_A": -7.5, "neighbours": "4 Si at 2.08 to 2.09 Å", "replaces_atom": 68, "counts_as_the_interface": false, "energy_eV": {"r2SCAN": 0.49}, "raises_the_upper_ends_levels_against_the_lowers_by_eV": {"r2SCAN": -0.4}}, {"relaxed_in": "r2SCAN", "place": "the third atomic layer of Si", "sort": "in place of Si", "height_over_the_boundary_A": -3.5, "neighbours": "4 Si at 2.07 to 2.10 Å", "replaces_atom": 116, "counts_as_the_interface": true, "energy_eV": {"r2SCAN": 0.24, "HSE06": 0.28}, "electron_barrier_shift_eV": {"r2SCAN": 0.32, "HSE06": 0.41}}, {"relaxed_in": "r2SCAN", "place": "the second atomic layer of Si", "sort": "in place of Si", "height_over_the_boundary_A": -2.2, "neighbours": "4 Si at 2.06 to 2.07 Å", "replaces_atom": 117, "counts_as_the_interface": true, "energy_eV": {"r2SCAN": 0.0, "HSE06": 0.0}, "electron_barrier_shift_eV": {"r2SCAN": 0.21, "HSE06": 0.26}}, {"relaxed_in": "r2SCAN", "place": "the first atomic layer of Si", "sort": "in place of Si", "height_over_the_boundary_A": -0.8, "neighbours": "4 Si at 2.09 to 2.10 Å", "replaces_atom": 138, "counts_as_the_interface": true, "energy_eV": {"r2SCAN": 0.1}, "electron_barrier_shift_eV": {"r2SCAN": 0.1}}, {"relaxed_in": "r2SCAN", "place": "the first atomic layer of TaSi₂", "sort": "in place of Si", "height_over_the_boundary_A": 0.8, "neighbours": "3 Si at 2.06 to 2.16 Å and 3 Ta at 2.48 to 2.73 Å", "replaces_atom": 134, "counts_as_the_interface": true, "energy_eV": {"r2SCAN": 0.0, "HSE06": -0.06}, "electron_barrier_shift_eV": {"r2SCAN": 0.01, "HSE06": 0.01}}, {"relaxed_in": "r2SCAN", "place": "the interface", "sort": "as an interstitial", "height_over_the_boundary_A": 1.0, "neighbours": "4 Si at 1.98 to 2.15 Å and 2 Ta at 2.60 to 2.80 Å", "largest_move_of_another_atom_A": 0.6, "counts_as_the_interface": true, "energy_eV": {"r2SCAN": 0.0, "HSE06": -0.07}, "electron_barrier_shift_eV": {"r2SCAN": -0.02, "HSE06": -0.03}}, {"relaxed_in": "r2SCAN", "place": "the second atomic layer of TaSi₂", "sort": "in place of Si", "height_over_the_boundary_A": 1.8, "neighbours": "3 Si at 2.10 to 2.47 Å and 3 Ta at 2.42 to 2.50 Å", "replaces_atom": 149, "counts_as_the_interface": true, "energy_eV": {"r2SCAN": 0.01}, "electron_barrier_shift_eV": {"r2SCAN": -0.01}}, {"relaxed_in": "r2SCAN", "place": "the interior of TaSi₂", "sort": "in place of Si", "height_over_the_boundary_A": 7.7, "neighbours": "3 Si at 2.40 to 2.49 Å and 5 Ta at 2.43 to 2.76 Å", "replaces_atom": 183, "counts_as_the_interface": false, "energy_eV": {"r2SCAN": 0.71, "HSE06": 0.74}}, {"relaxed_in": "r2SCAN", "place": "the interior of TaSi₂", "sort": "in place of Si", "height_over_the_boundary_A": 9.1, "neighbours": "3 Si at 2.32 to 2.49 Å and 5 Ta at 2.48 to 2.83 Å", "replaces_atom": 235, "counts_as_the_interface": false, "energy_eV": {"r2SCAN": 0.73}}], "change_in_an_electrons_potential_energy": {"about": "In r²SCAN, with the dopant on that lowest site: the median over the other atoms in slices of 4 Å, against the deep atoms of Si.", "height_over_the_boundary_A": [-27, -22, -18, -14, -10, -6, -2, 2, 6, 10, 14, 17], "eV": [0.0, 0.0, 0.0, 0.0, 0.01, 0.02, -0.09, -0.2, -0.21, -0.21, -0.21, -0.21]}, "structures": {"about": "Cartesian positions in Å, both relaxed in r²SCAN. The doped one has the lowest site at the interface, and began from PET-MAD's relaxed structure. Atoms count from 1.", "cell": [[7.6993, 0.0, 0.0], [0.0, 11.5489, 0.0], [0.0, 0.0, 59.7126]], "boundary_z": 35.73, "held_atoms": [1, 2, 9, 10, 17, 18, 25, 26, 33, 34, 41, 42, 49, 50, 51, 52, 53, 54, 55, 56, 57, 58, 59, 60, 197, 199, 201, 202, 203, 204, 221, 223, 225, 226, 227, 228, 245, 247, 249, 250, 251, 252], "clean": ["Si 3.537 7.679 7.872", "Si 3.884 9.604 9.158", "Si 5.804 5.755 10.519", "Si 5.768 7.680 11.878", "Si 7.693 3.830 13.238", "Si 7.695 5.756 14.599", "Si 1.921 1.906 15.960", "Si 1.921 3.831 17.320", "Si 3.537 11.529 7.873", "Si 3.884 1.905 9.159", "Si 5.804 9.604 10.518", "Si 5.768 11.529 11.878", "Si 7.693 7.680 13.238", "Si 7.695 9.605 14.599", "Si 1.921 5.756 15.960", "Si 1.921 7.680 17.322", "Si 3.537 3.830 7.873", "Si 3.884 5.755 9.159", "Si 5.804 1.905 10.519", "Si 5.768 3.830 11.878", "Si 7.693 11.529 13.238", "Si 7.695 1.905 14.599", "Si 1.921 9.605 15.961", "Si 1.920 11.530 17.322", "Si 7.385 7.679 7.876", "Si 0.035 9.604 9.160", "Si 1.955 5.755 10.519", "Si 1.919 7.680 11.878", "Si 3.843 3.830 13.239", "Si 3.846 5.756 14.599", "Si 5.771 1.905 15.960", "Si 5.771 3.831 17.320", "Si 7.385 11.529 7.875", "Si 0.035 1.905 9.161", "Si 1.956 9.604 10.518", "Si 1.919 11.529 11.878", "Si 3.843 7.680 13.239", "Si 3.846 9.605 14.600", "Si 5.771 5.756 15.960", "Si 5.771 7.680 17.322", "Si 7.385 3.830 7.876", "Si 0.034 5.755 9.161", "Si 1.956 1.905 10.519", "Si 1.919 3.830 11.878", "Si 3.843 11.529 13.239", "Si 3.846 1.905 14.599", "Si 5.771 9.605 15.961", "Si 5.770 11.530 17.322", "H 2.064 7.679 7.667", "H 4.106 7.679 6.500", "H 2.064 11.529 7.669", "H 4.104 11.529 6.500", "H 2.064 3.830 7.669", "H 4.104 3.831 6.500", "H 0.250 7.678 6.502", "H 5.911 7.680 7.675", "H 5.911 11.530 7.676", "H 0.250 11.529 6.502", "H 5.911 3.830 7.675", "H 0.250 3.830 6.502", "Si 3.845 11.531 18.683", "Si 3.845 1.908 20.043", "Si 5.770 9.606 21.405", "Si 5.771 11.534 22.764", "Si 7.694 7.677 24.123", "Si 7.695 9.606 25.475", "Si 1.914 5.759 26.853", "Si 1.911 7.694 28.201", "Si 3.846 3.832 29.580", "Si 3.846 3.831 18.680", "Si 3.846 5.754 20.043", "Si 5.770 1.909 21.404", "Si 5.770 3.831 22.769", "Si 7.696 11.535 24.123", "Si 0.002 1.907 25.491", "Si 1.919 9.608 26.834", "Si 1.925 11.519 28.209", "Si 3.833 7.701 29.558", "Si 3.846 7.680 18.683", "Si 3.846 9.606 20.044", "Si 5.770 5.754 21.404", "Si 5.770 7.679 22.764", "Si 7.695 3.832 24.130", "Si 7.690 5.757 25.491", "Si 1.924 1.906 26.859", "Si 1.920 3.836 28.218", "Si 3.859 11.513 29.558", "Si 7.695 11.531 18.683", "Si 7.695 1.908 20.044", "Si 1.921 9.605 21.405", "Si 1.922 11.533 22.764", "Si 3.845 7.678 24.125", "Si 3.846 9.606 25.478", "Si 5.768 5.758 26.859", "Si 5.766 7.694 28.209", "Si 7.696 3.832 29.583", "Si 7.695 3.831 18.681", "Si 7.696 5.754 20.044", "Si 1.921 1.909 21.404", "Si 1.922 3.832 22.769", "Si 3.846 11.534 24.125", "Si 3.848 1.906 25.495", "Si 5.772 9.604 26.834", "Si 5.780 11.519 28.201", "Si 7.692 7.704 29.571", "Si 7.695 7.680 18.683", "Si 7.695 9.606 20.044", "Si 1.922 5.754 21.404", "Si 1.921 7.678 22.764", "Si 3.846 3.832 24.134", "Si 3.843 5.758 25.495", "Si 5.778 1.905 26.853", "Si 5.771 3.828 28.218", "Si 0.000 11.509 29.571", "Si 3.867 5.784 30.913", "Si 5.744 1.889 32.263", "Si 5.791 3.859 33.544", "Si 7.455 11.457 35.119", "Si 6.949 2.013 36.341", "Si 3.846 9.607 30.946", "Si 5.791 5.825 32.282", "Si 5.940 7.699 33.747", "Si 7.696 3.834 34.904", "Si 0.746 5.654 36.341", "Si 3.825 1.881 30.913", "Si 5.756 9.599 32.333", "Si 5.617 11.537 33.668", "Si 0.235 7.760 35.120", "Si 1.430 9.480 36.501", "Si 0.012 5.782 30.920", "Si 1.900 1.840 32.282", "Si 1.901 3.807 33.544", "Si 3.707 11.512 35.083", "Si 3.561 2.022 36.344", "Si 7.696 9.607 30.973", "Si 1.947 5.777 32.264", "Si 2.074 7.677 33.669", "Si 3.846 3.833 34.869", "Si 4.135 5.643 36.344", "Si 7.680 1.883 30.920", "Si 1.936 9.615 32.333", "Si 1.752 11.515 33.747", "Si 3.986 7.702 35.083", "Si 3.849 9.607 36.602", "Ta 2.439 4.246 37.897", "Ta 5.257 3.420 37.897", "Si 7.698 3.833 38.649", "Si 3.675 2.134 39.322", "Si 6.311 5.691 37.345", "Si 4.022 5.532 39.322", "Ta 1.086 6.067 42.060", "Ta 6.416 5.770 40.049", "Ta 4.037 5.450 42.062", "Si 2.344 4.178 40.597", "Si 5.353 3.489 40.597", "Si 5.122 7.679 41.328", "Ta 4.976 0.291 37.838", "Ta 0.172 11.297 37.847", "Si 2.600 11.515 38.672", "Si 6.241 9.854 39.250", "Si 1.385 1.975 37.345", "Si 6.578 1.664 39.294", "Ta 3.660 2.216 42.062", "Ta 1.281 1.897 40.049", "Ta 6.611 1.599 42.059", "Si 4.918 0.318 40.595", "Si 0.231 11.189 40.607", "Si 7.698 3.833 41.331", "Ta 7.525 7.917 37.847", "Ta 2.722 7.375 37.838", "Si 5.098 7.700 38.672", "Si 1.119 6.002 39.294", "Si 6.269 9.734 36.500", "Si 1.456 9.361 39.250", "Ta 6.217 9.918 42.037", "Ta 3.849 9.608 40.049", "Ta 1.481 9.298 42.037", "Si 7.466 8.026 40.607", "Si 2.779 7.349 40.595", "Si 2.575 11.536 41.328", "Si 6.413 5.757 42.890", "Si 2.402 4.098 43.489", "Si 2.727 7.419 43.485", "Ta 7.498 7.998 46.238", "Ta 5.131 7.684 44.199", "Ta 2.767 7.373 46.242", "Si 1.054 6.102 44.808", "Si 5.134 7.683 47.097", "Si 4.076 5.415 44.812", "Si 1.118 6.031 47.681", "Si 3.849 9.608 45.543", "Si 1.447 9.335 47.683", "Ta 6.220 9.953 50.417", "Ta 3.849 9.608 48.416", "Ta 1.477 9.263 50.417", "Si 7.452 8.031 49.001", "Si 3.849 9.608 51.290", "Si 2.811 7.335 49.002", "Si 7.537 7.947 51.902", "Si 2.565 11.532 49.824", "Si 0.160 11.270 51.902", "Ta 2.566 11.533 52.601", "Si 6.188 9.952 53.213", "Si 1.510 9.265 53.213", "Si 1.284 1.909 42.890", "Si 4.970 0.248 43.485", "Si 5.295 3.569 43.489", "Ta 2.364 4.145 46.244", "Ta 7.698 3.833 44.200", "Ta 5.334 3.522 46.244", "Si 3.622 2.251 44.812", "Si 7.698 3.834 47.095", "Si 6.644 1.565 44.808", "Si 3.684 2.181 47.682", "Si 6.414 5.760 45.538", "Si 4.014 5.486 47.682", "Ta 1.087 6.101 50.418", "Ta 6.415 5.758 48.420", "Ta 4.045 5.414 50.416", "Si 2.320 4.183 49.001", "Si 6.415 5.759 51.290", "Si 5.377 3.485 49.001", "Si 2.405 4.097 51.902", "Si 5.132 7.684 49.824", "Si 2.727 7.420 51.902", "Ta 5.132 7.683 52.601", "Si 1.055 6.102 53.213", "Si 4.077 5.415 53.213", "Si 3.849 9.608 42.885", "Si 7.533 7.948 43.481", "Si 0.164 11.268 43.481", "Ta 4.931 0.294 46.242", "Ta 2.567 11.532 44.199", "Ta 0.199 11.218 46.238", "Si 6.186 9.950 44.806", "Si 2.563 11.533 47.097", "Si 1.512 9.265 44.806", "Si 6.251 9.881 47.683", "Si 1.283 1.907 45.538", "Si 6.580 1.636 47.681", "Ta 3.652 2.253 50.416", "Ta 1.282 1.909 48.420", "Ta 6.610 1.566 50.418", "Si 4.886 0.332 49.002", "Si 1.282 1.909 51.290", "Si 0.245 11.185 49.001", "Si 4.971 0.248 51.902", "Si 7.698 3.834 49.822", "Si 5.293 3.570 51.902", "Ta 7.699 3.834 52.601", "Si 3.621 2.252 53.213", "Si 6.643 1.566 53.213"], "doped": ["Si 3.537 7.679 7.965", "Si 3.884 9.604 9.251", "Si 5.804 5.755 10.612", "Si 5.770 7.679 11.973", "Si 7.696 3.830 13.333", "Si 7.700 5.754 14.695", "Si 1.926 1.905 16.057", "Si 1.928 3.829 17.420", "Si 3.537 11.529 7.965", "Si 3.884 1.905 9.251", "Si 5.805 9.604 10.612", "Si 5.770 11.529 11.972", "Si 7.696 7.679 13.333", "Si 7.700 9.604 14.695", "Si 1.926 5.754 16.057", "Si 1.928 7.679 17.419", "Si 3.537 3.830 7.965", "Si 3.884 5.755 9.251", "Si 5.805 1.905 10.612", "Si 5.770 3.830 11.972", "Si 7.696 11.529 13.333", "Si 7.700 1.905 14.695", "Si 1.926 9.604 16.057", "Si 1.928 11.529 17.419", "Si 7.385 7.679 7.968", "Si 0.035 9.604 9.253", "Si 1.956 5.755 10.612", "Si 1.921 7.679 11.972", "Si 3.846 3.830 13.334", "Si 3.850 5.754 14.695", "Si 5.776 1.905 16.056", "Si 5.778 3.829 17.418", "Si 7.385 11.529 7.968", "Si 0.035 1.905 9.253", "Si 1.956 9.604 10.612", "Si 1.921 11.529 11.972", "Si 3.846 7.679 13.334", "Si 3.851 9.604 14.695", "Si 5.776 5.754 16.056", "Si 5.778 7.679 17.418", "Si 7.385 3.830 7.968", "Si 0.034 5.755 9.253", "Si 1.956 1.905 10.612", "Si 1.921 3.830 11.972", "Si 3.846 11.529 13.334", "Si 3.850 1.905 14.695", "Si 5.776 9.604 16.056", "Si 5.778 11.529 17.418", "H 2.064 7.679 7.759", "H 4.106 7.679 6.592", "H 2.064 11.529 7.762", "H 4.104 11.529 6.593", "H 2.064 3.830 7.761", "H 4.104 3.831 6.593", "H 0.250 7.678 6.594", "H 5.911 7.680 7.768", "H 5.911 11.530 7.768", "H 0.250 11.529 6.594", "H 5.911 3.830 7.768", "H 0.250 3.830 6.594", "Si 3.853 11.529 18.780", "Si 3.856 1.904 20.142", "Si 5.780 9.604 21.504", "Si 5.783 11.527 22.868", "Si 7.710 7.680 24.226", "Si 7.718 9.603 25.589", "Si 1.928 5.757 26.949", "Si 1.927 7.671 28.327", "Si 3.859 3.828 29.665", "Si 3.854 3.829 18.780", "Si 3.857 5.754 20.142", "Si 5.780 1.904 21.506", "Si 5.781 3.829 22.868", "Si 7.712 11.527 24.226", "Si 0.017 1.903 25.586", "Si 1.934 9.605 26.970", "Si 1.941 11.535 28.335", "Si 3.865 7.669 29.672", "Si 3.854 7.679 18.780", "Si 3.856 9.604 20.141", "Si 5.780 5.755 21.507", "Si 5.781 7.681 22.868", "Si 7.709 3.829 24.226", "Si 7.705 5.755 25.586", "Si 1.938 1.902 26.956", "Si 1.935 3.833 28.306", "Si 3.893 11.534 29.670", "Si 7.703 11.529 18.781", "Si 7.704 1.905 20.143", "Si 1.932 9.603 21.502", "Si 1.934 11.529 22.863", "Si 3.855 7.680 24.228", "Si 3.853 9.604 25.592", "Si 5.782 5.754 26.952", "Si 5.783 7.686 28.305", "Si 7.715 3.830 29.672", "Si 7.702 3.829 18.781", "Si 7.704 5.754 20.143", "Si 1.931 1.905 21.503", "Si 1.934 3.830 22.865", "Si 3.856 11.527 24.228", "Si 3.861 1.902 25.591", "Si 5.787 9.601 26.937", "Si 5.798 11.522 28.294", "Si 7.693 7.678 29.687", "Si 7.703 7.679 18.780", "Si 7.705 9.604 20.142", "Si 1.932 5.754 21.502", "Si 1.933 7.678 22.863", "Si 3.856 3.830 24.231", "Si 3.856 5.757 25.591", "Si 5.793 1.904 26.944", "Si 5.788 3.825 28.310", "Si 0.000 11.531 29.685", "Si 3.927 5.748 31.034", "Si 5.766 2.104 32.458", "B 5.803 3.847 33.577", "Si 7.459 11.446 35.140", "Si 6.965 2.020 36.327", "Si 3.870 9.603 31.017", "Si 5.813 5.588 32.476", "Si 5.950 7.626 33.775", "Si 7.499 3.818 34.748", "Si 0.680 5.583 36.278", "Si 3.886 1.905 31.032", "Si 5.768 9.592 32.409", "Si 5.621 11.593 33.691", "Si 0.243 7.726 35.137", "Si 1.423 9.473 36.510", "Si -0.004 5.752 31.044", "Si 1.923 1.861 32.339", "Si 1.923 3.802 33.638", "Si 3.726 11.533 35.127", "Si 3.604 2.088 36.297", "Si 7.704 9.605 31.051", "Si 1.972 5.752 32.328", "Si 2.101 7.674 33.711", "Si 4.079 3.837 34.721", "Si 4.115 5.592 36.318", "Si 7.660 1.909 31.041", "Si 1.955 9.618 32.392", "Si 1.767 11.526 33.793", "Si 4.011 7.707 35.131", "Si 3.849 9.613 36.653", "Ta 2.419 4.257 37.880", "Ta 5.246 3.423 37.881", "Si 7.684 3.832 38.639", "Si 3.671 2.139 39.312", "Si 6.282 5.710 37.338", "Si 4.017 5.529 39.310", "Ta 1.082 6.067 42.053", "Ta 6.410 5.767 40.048", "Ta 4.032 5.449 42.054", "Si 2.338 4.179 40.584", "Si 5.348 3.489 40.593", "Si 5.117 7.681 41.324", "Ta 4.971 0.302 37.824", "Ta 0.171 11.302 37.852", "Si 2.592 11.526 38.666", "Si 6.243 9.856 39.245", "Si 1.398 1.972 37.313", "Si 6.575 1.669 39.283", "Ta 3.658 2.217 42.056", "Ta 1.277 1.898 40.036", "Ta 6.606 1.600 42.054", "Si 4.916 0.318 40.584", "Si 0.226 11.191 40.604", "Si 7.695 3.832 41.323", "Ta 7.526 7.912 37.857", "Ta 2.726 7.368 37.832", "Si 5.101 7.696 38.678", "Si 1.109 6.002 39.283", "Si 6.276 9.728 36.510", "Si 1.452 9.364 39.247", "Ta 6.212 9.918 42.033", "Ta 3.846 9.607 40.027", "Ta 1.478 9.300 42.034", "Si 7.465 8.028 40.605", "Si 2.774 7.349 40.586", "Si 2.571 11.537 41.322", "Si 6.408 5.757 42.886", "Si 2.398 4.097 43.485", "Si 2.723 7.419 43.480", "Ta 7.497 7.997 46.236", "Ta 5.127 7.683 44.194", "Ta 2.764 7.373 46.238", "Si 1.050 6.102 44.804", "Si 5.132 7.683 47.094", "Si 4.073 5.416 44.806", "Si 1.116 6.031 47.679", "Si 3.846 9.609 45.537", "Si 1.445 9.335 47.681", "Ta 6.219 9.954 50.415", "Ta 3.847 9.608 48.413", "Ta 1.477 9.264 50.416", "Si 7.451 8.031 49.001", "Si 3.849 9.608 51.290", "Si 2.810 7.335 49.000", "Si 7.537 7.947 51.902", "Si 2.565 11.533 49.823", "Si 0.160 11.270 51.902", "Ta 2.566 11.533 52.601", "Si 6.188 9.952 53.213", "Si 1.510 9.265 53.213", "Si 1.281 1.910 42.881", "Si 4.968 0.247 43.481", "Si 5.293 3.568 43.485", "Ta 2.362 4.145 46.240", "Ta 7.695 3.833 44.196", "Ta 5.331 3.522 46.240", "Si 3.619 2.251 44.807", "Si 7.696 3.834 47.092", "Si 6.641 1.566 44.804", "Si 3.682 2.180 47.679", "Si 6.411 5.760 45.535", "Si 4.012 5.486 47.679", "Ta 1.087 6.102 50.417", "Ta 6.414 5.759 48.418", "Ta 4.045 5.413 50.415", "Si 2.319 4.183 49.000", "Si 6.415 5.759 51.290", "Si 5.376 3.485 48.999", "Si 2.405 4.097 51.902", "Si 5.131 7.684 49.823", "Si 2.727 7.420 51.902", "Ta 5.132 7.683 52.601", "Si 1.055 6.102 53.213", "Si 4.077 5.415 53.213", "Si 3.846 9.608 42.882", "Si 7.531 7.949 43.478", "Si 0.160 11.268 43.477", "Ta 4.929 0.294 46.239", "Ta 2.564 11.534 44.192", "Ta 0.197 11.219 46.236", "Si 6.183 9.951 44.801", "Si 2.561 11.534 47.094", "Si 1.509 9.266 44.801", "Si 6.250 9.881 47.681", "Si 1.281 1.908 45.533", "Si 6.579 1.636 47.678", "Ta 3.652 2.254 50.415", "Ta 1.281 1.910 48.418", "Ta 6.609 1.566 50.416", "Si 4.885 0.332 49.000", "Si 1.282 1.909 51.290", "Si 0.244 11.185 49.000", "Si 4.971 0.248 51.902", "Si 7.697 3.834 49.821", "Si 5.293 3.570 51.902", "Ta 7.699 3.834 52.601", "Si 3.621 2.252 53.213", "Si 6.643 1.566 53.213"]}, "notes_on_the_results": {"warnings": ["In r²SCAN a site in the second atomic layer of TaSi₂ is only 0.01 eV over the interface's lowest and gives a shift of −0.01 eV, so the shift hangs on which is taken.", "In r²SCAN a site in the first atomic layer of TaSi₂ is only 0.00 eV over the interface's lowest and gives a shift of +0.01 eV, so the shift hangs on which is taken.", "HSE06 puts another of the sites 0.06 eV under r²SCAN's lowest, which the main values keep.", "In r²SCAN a site in the first atomic layer of Si is only 0.10 eV over the interface's lowest and gives a shift of +0.10 eV, so the shift hangs on which is taken.", "On some of the other sites r²SCAN's Fermi level reaches a band edge, which limits their shifts.", "In r²SCAN the fit leaves TaSi₂ under a mean pressure of 10.0 GPa, which can move a misfitting dopant's energy there by tenths of an eV from a relaxed film's.", "In r²SCAN a site about halfway to the interior of Si differs from the like site there by −0.17 eV, so that reference depends on its depth or its neighbours."]}, "run_times": ["r²SCAN relaxation in our DFT code, 35 runs (252 to 253 atoms): 317 to 636 s each on 16 vCPUs (AMD EPYC, Intel Xeon).", "search of the dopant's sites with the learned potential PET-MAD (252 atoms): 965 s on 16 vCPUs (Intel Xeon).", "r²SCAN single point in our DFT code, 28 runs (2 to 253 atoms): 3 to 972 s each on 16 vCPUs (AMD EPYC).", "r²SCAN single point in our DFT code, 6 runs (252 to 504 atoms): 370 to 800 s each on 32 vCPUs (AMD EPYC).", "HSE06 single point in our DFT code, 13 runs (252 to 253 atoms): 123 to 587 s each on 32 vCPUs (AMD EPYC, Intel Xeon).", "HSE06 single point in our DFT code, 2 runs (2 to 252 atoms): 7 to 223 s each on 16 vCPUs (AMD EPYC).", "r²SCAN relaxation in our DFT code, 4 runs (504 atoms): 557 to 717 s each on 32 vCPUs (AMD EPYC).", "r²SCAN band edges of a bulk crystal in our DFT code, 2 runs (2 atoms): 5 s each on 16 vCPUs (AMD EPYC).", "HSE06 band edges of a bulk crystal in our DFT code (2 atoms): 7 s on 16 vCPUs (AMD EPYC)."]}